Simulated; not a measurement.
{"formula": "ZnO", "space_group": "P3m1", "property": "refractive index and optical absorption", "method": {"name": "r²SCAN by independent particles, moved to HSE06's gap, without excitons, local fields, phonons or spin–orbit coupling", "program": "dft", "known_error": "In our tests on 54 crystals with direct gaps over 1.2 eV, it missed the refractive index measured below the gap by 3% on average, while Abbe numbers were about a quarter too high, and absorption near the edge was often only half the measured."}, "notes": ["The onsets share the error of HSE06's gap. In our tests on 31 oxides and halides of Zn, Cd, Ga, In, Ge, Sn or Sb, HSE06's gap was nearly always narrower than the measured one, by 0.55 eV on average.", "The remaining notes are on the crystal's structure and ground state.", "The gap of an oxide of Zn, Cd, In or tetravalent Sn in r²SCAN is often half the real one."], "caution": "Some of these results are doubtful; see the notes after them.", "values": {"refractive_index_at_long_wavelengths": 1.95, "electronic_permittivity": 3.8, "refractive_index_at_589_nm": 2.06, "refractive_index_at_589_nm_by_polarisation": {"across c": 2.06, "along c": 2.07}, "birefringence_at_long_wavelengths": 0.007, "birefringence_at_589_nm": 0.002, "abbe_number": null, "onset_of_direct_absorption_at_1_per_μm_eV": 2.5, "onset_above_band_gap_eV": 0.01, "onset_of_direct_absorption_at_10_per_μm_eV": 3.14, "direct_absorption_at_589_nm_per_μm": 0, "efficiency_of_an_ideal_solar_cell_0.5_μm_thick_by_direct_absorption_percent": 12.5}, "measured": ["Measured on ZnO (wurtzite, P63mc): electronic permittivity 3.75.", "Measured on ZnO (P63mc): electronic permittivity 3.72.", "Measured on ZnO (wurtzite, P63mc): electronic permittivity 3.7 (298 K).", "Measured on ZnO (wurtzite, P63mc): refractive index 2 (300 K).", "Measured on ZnO (wurtzite, P63mc): refractive index 2.02 (single crystal, at 589 nm, in the basal plane, 298 K).", "Measured on ZnO (zincite, P63mc): refractive index 2 (at 656.3 nm, along c).", "Measured on ZnO (wurtzite, P63mc): refractive index 2.008 (one of two listed values).", "Measured on ZnO (zincite, P63mc): refractive index 2.008 (at 589 nm, in the basal plane).", "Measured on ZnO (zincite, P63mc): refractive index 2.02 (at 589 nm, along c).", "Measured on ZnO (P63mc): refractive index 1.99 (powder, at 589 nm, average index).", "Measured on ZnO (zincite, P63mc): refractive index 2.013 (at 589 nm, in the basal plane).", "Measured on ZnO (zincite, P63mc): size of the birefringence 0.016 (at 589 nm, uniaxial positive)."], "structure": {"cell": {"a": 3.229, "c": 15.686}, "sites": [["Zn", "1a", 0, 0, 0], ["Zn", "1a", 0, 0, 0.3334], ["Zn", "1a", 0, 0, 0.6665], ["Zn", "1b", "1/3", "2/3", 0.1669], ["Zn", "1b", "1/3", "2/3", 0.4999], ["Zn", "1c", "2/3", "1/3", 0.8334], ["O", "1a", 0, 0, 0.1261], ["O", "1a", 0, 0, 0.4592], ["O", "1a", 0, 0, 0.7927], ["O", "1b", "1/3", "2/3", 0.2927], ["O", "1b", "1/3", "2/3", 0.6258], ["O", "1c", "2/3", "1/3", 0.9592]], "relaxed_in": "r²SCAN", "starting_structure": "a calculated one from the Alexandria database"}, "ground_state": {"method": "r²SCAN", "program": "dft", "energy_above_hull_meV_per_atom": 0, "magnetic_order": "none"}, "notes_on_the_results": {"notes": ["Every transition is moved up by 1.29 eV, which makes the least direct gap 2.48 eV, as in HSE06. That is also its band gap.", "The transition across r²SCAN's least direct gap, at Γ, is allowed: its Kane energy 2|p|²/m is 3.14 eV, as a mean over polarisations (4.7 across c and 0.00 along c). That is summed over the 2 transitions within about 0.03 eV of the lowest. Another strong transition lies only 0.06 eV higher, and isn't counted.", "The polarisations' onsets lie close together: their spread, from where one reaches 1 per μm to where all do, is 0.06 eV.", "The mean index rises by 0.2400 from 656 to 486 nm, for an Abbe number of 4.4, which doesn't count, since the crystal absorbs at or near those wavelengths.", "Sunlight (AM1.5G) offers 6.4 mA/cm² above the band gap of 2.48 eV, of which a film 500 nm thick on a mirror, with no reflection at its front, absorbs 6.2. With only the radiative loss of a perfect absorber with that gap, a film's efficiency would be 12.5%. That is as uncertain as the absorption near the edge.", "The shift exceeds the gap that it corrects, so the strength of the absorption near the edge is uncertain."]}, "run_times": {"this_property": ["HSE06 single point with band energies (12 atoms, 144 k-points, bands at 1 k-point): 33 s on 16 vCPUs (AMD EPYC).", "r²SCAN single point with independent-particle optics, 2 runs (12 atoms, 144 k-points): 13 s (1 k-point for the optics, 16 empty bands) and 3.5 min (33 empty bands) on 4 vCPUs (AMD EPYC).", "Together these used 24 vCPU-minutes."]}}